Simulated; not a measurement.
{"formula": "BaLa2ZnO5", "space_group": "I4/mcm", "property": "point defect", "of": {"defect": "Zr on La's site"}, "method": {"name": "r²SCAN supercell at one k-point, searched from several starting structures in PBEsol, relaxed in VASP, given its energies by single points in our DFT code, corrected for its size, and set against HSE06's band edges", "program": "VASP 6.6.1 for the supercells' structures, with our DFT code for their energies, our DFT code for the band edges and the permittivity, and pydefect 0.10.1 for the correction", "known_error": "Twenty donors' levels were 0.15 eV from measured ones on average, but the seven deeper than 0.1 eV were 0.4 off and the worst 1.4; formation energies were 0.5 eV off for Schottky and Frenkel pairs, nearly all in halides, and a like calculation of neutral oxygen vacancies was 0.8 eV off. All those tests but the oxygen vacancies' had VASP's energies for the supercells, and not our DFT code's. The cells weren't relaxed again in our DFT code, which would usually change the energies only slightly. A capture's relaxation and emission peak are more sensitive to that."}, "notes": ["Charges from +1 to −1 were calculated, in a supercell of 72 atoms whose images lie 9.8 Å apart. There, at one mean-value k-point, away from Γ, VASP relaxed twelve defect structures with PBEsol, and then, with r²SCAN, the best at each charge that the defect held. A relaxation stops, often at its first step in the second functional, once it is predicted to gain under 4 meV more in the first or 8 meV in the second, and that gain is counted. One that runs out of steps may have up to 50 meV left. The size correction (after Kumagai and Oba) uses a static permittivity of 25 to 34 by axis.", "The remaining notes are on the crystal's structure and ground state.", "The gap in r²SCAN is typically 20 to 30% too narrow, by our tests."], "caution": "Some of these results are doubtful; see the notes after them.", "structure": {"cell": {"a": 6.905, "c": 11.588}, "sites": [["Ba", "4a", 0, 0, 0.25], ["La", "8h", 0.1747, 0.6747, 0], ["Zn", "4b", 0, 0.5, 0.25], ["O", "4c", 0, 0, 0], ["O", "16l", 0.1452, 0.6452, 0.3661]], "relaxed_in": "r²SCAN", "starting_structure": "a measured one from the Crystallography Open Database"}, "values": {"host_band_gap_eV": 4.65, "stable_charges": [1, 0], "further_charges_may_be_stable": true, "transition_levels": [{"charges": "+1/0", "above_valence_band_eV": 3.97, "below_conduction_band_eV": 0.68, "kind": "electron localised at the defect"}], "formation_energy_with_fermi_level_at_valence_band_top_eV": {"+1": -0.86, "0": 3.11, "-1": 8.01}, "formation_energy_with_fermi_level_in_mid_gap_eV": 1.46, "growth_for_these_energies": {"favours_the_defect": "most", "chemical_potentials_from_elements_at_0_K_eV": {"Zr": -5.54, "La": -4.34}, "in_equilibrium_with": ["solid La₂O₃ from the Materials Project", "solid BaZn₁₃ from the Materials Project", "solid ZnO from the Materials Project", "solid BaZrO₃ from the Materials Project"]}, "unpaired_electrons": {"+1": 0, "0": 1}, "capture_of_a_carrier": {"charge_before": 0, "captures": "hole", "zero_phonon_line_eV": 3.97, "relaxation_energy_eV": 0.89, "mean_phonon_energy_meV": 56, "huang_rhys_factor": 15.8, "classical_barrier_to_nonradiative_capture_eV": 2.66, "emission_peak_if_radiative_eV": 3.08, "emission_width_at_300_K_eV": 0.59}}, "ground_state": {"method": "r²SCAN", "program": "our DFT code", "energy_above_hull_meV_per_atom": 0, "magnetic_order": "none"}, "notes_on_the_results": {"notes": ["Aligned by the mean electrostatic potential, HSE06's valence-band top lies 0.75 eV below r²SCAN's, and its conduction-band bottom 0.29 eV above r²SCAN's, whose gap is 3.61 eV with the supercell's settings. Unless it is said below, a deep level stays put while those edges move, so its depth changes by that edge's shift.", "The formation energies and levels are from single points in our DFT code with r²SCAN, at the same k-point, on the structures that VASP relaxed: the perfect cell's and the defect's at charges of +1, 0 and −1, and also as the trapped electron distorts it. The elements' energies are our DFT code's too, as the chemical potentials are. The structures, the spins, the orbitals that decide which states count and the relaxation that follows a capture are VASP's. So are r²SCAN's own gap and band edges above, and the energy by which the perfect crystal traps a carrier, which therefore compares only roughly with the energies here.", "At the level (+1/0) the electron is localised on a single Zr (one with 6 O neighbours). Its energy is taken from the orbital that it fills, in the distorted cell with that orbital empty, since r²SCAN would spread it out, and moves with the conduction-band bottom from r²SCAN to HSE06. It isn't known whether the defect can turn negative, since no starting structure put a second electron into the first one's distortion.", "At a charge of +1, it has 6 O at 2.09 to 2.25 Å, where La had 8 O at 2.35 to 2.71 Å (of which 2 O are now 3.30 to 3.33 Å away), and lies 0.4 Å off the site. At a charge of 0 the defect has the localised electron. 65% of its orbital is on one Zr, with 10% on one La nearby. The Zr's 6 bonds to O, of 2.09 to 2.25 Å, lengthen by between 0.06 and 0.13 Å.", "At a charge of −1 it or the atoms near it can rearrange, but the best such structure that was found misses being stable by 0.25 eV where it comes nearest: it has 7 O at 2.09 to 2.61 Å, where La had 8 O at 2.35 to 2.71 Å (of which 1 O is now 2.85 Å away), and 2 O atoms have moved 0.7 to 0.8 Å towards the defect's site.", "At a charge of 0 the defect can capture a hole from the valence-band top, which frees 3.97 eV. The atoms then move, by 2.7 amu^½ Å in mass-weighted distance, and give 0.89 eV to phonons, so the emission peaks at 3.08 eV. Of that relaxation, 0.35 eV is the correction for the cell's size, mostly for the ions' polarisation beyond it. The motion and its forces are only those within the cell. By the forces that set off that motion, the phonons' mean energy is 56 meV, and so the Huang–Rhys factor is 16. That makes the band 0.53 eV wide at half its height in the cold, and 0.59 eV at 300 K. The two states' parabolas cross 2.7 eV up, which is the classical barrier to capture without light. Any error in HSE06's gap passes into these energies. Stiff modes rule the phonons' mean energy, so the Huang–Rhys factor is a lower bound. This isn't the light of a transition within Zr's own d or f shells, which wasn't calculated. The hole is taken from its band's edge, though by this method it first traps itself in this crystal, by 0.33 eV, which would lower the zero-phonon line by as much. In our tests in GaN, this method's emission peaks were 0.15 to 0.9 eV too low.", "Where Zr has a partly filled d or f shell, its levels are less sure, since r²SCAN misplaces such a shell. Much of the conduction-band bottom lies on La, whose 4f levels r²SCAN misplaces, so the defect's levels are less sure than usual. At a charge of −1 the extra electrons spread widely from each of the search's usual starting structures that settled in PBEsol, whose conduction band lies too low. So four distorted starting structures were relaxed again at a k-point where that band lies 0.55 eV higher. The lowest structure that kept those electrons localised was relaxed in r²SCAN at the usual k-point, and kept them there too.", "Whether the perfect crystal traps an electron as deeply isn't known.", "O₂ is taken as no richer than at 1000 K and 1 bar, and all else is at 0 K. With the Fermi level less than 0.86 eV above the valence-band top its energy is below zero, so it would form until it had pushed the Fermi level back.", "Only the nearest neighbours are listed, so longer bonds may be left out. HSE06 often makes so wide a gap too narrow, by a few tenths of an eV or, in the widest, by over 2 eV, so levels may lie further from one edge or both than is given, and one just inside the true gap may be missed. The edges' error also passes into the formation energies of charged states, and of those with a shallow or localised carrier."]}, "run_times": {"this_property": ["Our DFT code, r²SCAN single point, 6 runs: from 10 s (18 atoms, 32 k-points) to 2.9 min (72 atoms, 1 k-point, spin-polarised) on 4 vCPUs, summing to 6.1 min.", "Our DFT code, HSE06 single point with band energies (18 atoms, 16 k-points, bands at 1 k-point): 37 s on 16 vCPUs (AMD EPYC).", "Our DFT code, r²SCAN single point with band energies, 2 runs (18 atoms, 75 k-points): 11 s (bands at 4 k-points) and 25 s (bands at 14 k-points) on 4 vCPUs.", "Our DFT code, r²SCAN DFPT Γ-point phonons, permittivity and Born charges with their ground state (18 atoms, 32 k-points, further k-points of its own for the field's response): 23 s on 16 vCPUs (AMD EPYC).", "pydefect, finite-size charge corrections, 24 runs: 2 to 6 s each on 4 vCPUs, summing to 82 s.", "Its runs, timed or not, include those on the perfect crystal, and any on an element, but not those behind its hull of competing phases."]}}